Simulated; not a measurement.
{"formula": "UO2(SeO4)", "space_group": "P2_1/c", "property": "refractive index and optical absorption", "method": {"name": "r²SCAN with spin–orbit coupling, by independent particles, with the shift that would give HSE06's gap without the coupling, and without excitons, local fields or phonons", "program": "dft", "known_error": "In our tests it missed 15 measured gaps of compounds of Tl, Pb or Bi by 0.4 eV on average, mostly too low, and eight refractive indices were 4% too high."}, "notes": ["Each transition is smeared by 0.1 eV, which limits how well an onset is placed.", "The onsets share the error of HSE06's gap.", "The remaining notes are on the crystal's structure and ground state.", "Where empty 5f levels set the gap, that in r²SCAN can be far narrower than a hybrid functional's, and we haven't tested it against measurement.", "With spin–orbit coupling a gap in r²SCAN is usually too narrow, so it needn't be nearer the real one than the gap without."], "caution": "Some of these results are doubtful; see the notes after them.", "values": {"refractive_index_at_long_wavelengths": 1.82, "electronic_permittivity": 3.33, "refractive_index_at_589_nm": 1.86, "refractive_index_at_589_nm_by_polarisation": {"at 37° from c": 1.85, "at 51° from a": 1.85, "along b": 1.89}, "birefringence_at_long_wavelengths": 0.054, "birefringence_at_589_nm": 0.042, "abbe_number": 29, "onset_of_direct_absorption_at_1_per_μm_eV": 4.05, "onset_above_band_gap_eV": 0.04, "onset_of_direct_absorption_at_10_per_μm_eV": 4.49, "direct_absorption_at_589_nm_per_μm": 0, "efficiency_of_an_ideal_solar_cell_0.5_μm_thick_by_direct_absorption_percent": 0.0}, "structure": {"cell": {"a": 6.921, "b": 5.604, "c": 13.374, "beta": 104.11}, "sites": [["U", "4e", 0.1641, 0.2098, 0.3508], ["Se", "4e", 0.2972, 0.5505, 0.6121], ["O", "4e", 0.0745, 0.015, 0.7827], ["O", "4e", 0.1554, 0.7147, 0.1148], ["O", "4e", 0.1978, 0.1209, 0.0142], ["O", "4e", 0.2334, 0.5676, 0.91], ["O", "4e", 0.3235, 0.1062, 0.2183], ["O", "4e", 0.4847, 0.1413, 0.8988]], "relaxed_in": "r²SCAN", "starting_structure": "a calculated one from the Materials Project"}, "ground_state": {"method": "r²SCAN", "program": "dft", "energy_above_hull_meV_per_atom": 0, "magnetic_order": "none"}, "notes_on_the_results": {"notes": ["Every transition is moved up by 1.80 eV, which without the coupling would make the least direct gap 4.39 eV, as in HSE06. The coupling narrows r²SCAN's least direct gap by 0.38 eV, to 2.21 eV, which the shift makes 4.01 eV. It narrows r²SCAN's band gap by 0.38 eV, and the same change turns the 4.39 eV in HSE06 into 4.01 eV.", "Some polarisation reaches 1 per μm at 4.02 eV, and at 4.11 eV all of them do, a spread of 0.09 eV. The first polarisation lies at 33° from a and the last along b, 90° apart.", "Up to 11 eV, the mean ε₂, smoothed by 0.1 eV, has peaks of 1.9 at 5.5 eV and 2.6 at 8.8 eV.", "Without the coupling, by the same functional and shift, absorption would reach 1 per μm at 4.41 eV, which is 0.02 eV above its band gap of 4.39 eV; the spread between polarisations would be 0.08 eV; the index at 589 nm would be 1.86; the Abbe number would be 29.5; a film's efficiency would be 0.0%.", "With an empty 5f shell, the real absorption can begin far under HSE06's gap. UO₃'s begins about 1 eV under it (Wei et al., Chem. Sci. 16, 6744, 2025), and uranyl salts absorb from 2.5 eV (Skrodzki et al., Sci. Rep. 8, 11629, 2018), though our HSE06 gives UO₂F₂ a gap of 5.0 eV. r²SCAN misplaces the f levels of uranium, so the transitions from or to them are unreliable.", "A uranyl group also absorbs light from about 2.5 eV (Skrodzki et al., 2018, Sci. Rep. 8, 11629), by an excitation within the group, which a band gap leaves out.", "The remaining notes are on the crystal's structure and ground state.", "The ground state's band edges weren't searched for again with spin–orbit coupling, so its gap with that may be too wide."]}, "run_times": {"this_property": ["r²SCAN single point (32 atoms, 24 k-points): 25 s on 4 vCPUs (AMD EPYC).", "HSE06 single point with band energies (32 atoms, 24 k-points, bands at 4 k-points): 3.5 min on 32 vCPUs (AMD EPYC).", "r²SCAN+SOC single point with band energies (32 atoms, 24 k-points, with a search for the band edges over many further k-points): 34 s on 16 vCPUs (AMD EPYC).", "r²SCAN+SOC single point with independent-particle optics (32 atoms, 50 k-points, 400-point k-mesh for the optics, 304 empty bands): 82 min on 32 vCPUs (AMD EPYC).", "r²SCAN single point with independent-particle optics, 2 runs (32 atoms, 284 bands): 57 s (36 k-points, 18-point k-mesh for the optics, k·p interpolation between the k-points) and 2.2 min (50 k-points, 400-point k-mesh for the optics) on 16 vCPUs (AMD EPYC).", "Together these used 47 vCPU-hours."]}}